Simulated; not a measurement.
{"film": "amorphous InGaZnO₄ (cooled at 3 K/ps)", "defect": "an oxygen vacancy", "method": "Plane-wave PAW DFT in VASP 6.6.1, with the potentials In_d, Ga_d_GW, Zn, O and H, at 450 eV, in a periodic amorphous cell of about 72 metal atoms, made self-consistent at the one k-point (¼, ¼, ¼). Each run begins with a rough one in PBEsol, which in a charged cell gives a BRMIX warning, as it starts from neutral atoms. Every run is a single point at a structure that r²SCAN relaxed in our DFT code, in a cell that a learned potential had quenched. A defect's structure is a minimum from a search about one site. It needn't be the lowest there, nor its charge the stable one. The cell has one defect for about 100 O, and a uniform background cancels any charge. Its O are matched to the perfect film's by the least movement, which also names any vacant site, and a distance from the defect is from the nearest of that site and its H. The O K edge is the absorption of X-rays by one O's 1s electron, in the dipole approximation, as the mean of three polarisations. The cell is made self-consistent, without spin, with a whole 1s electron or half of one taken from that O and from the cell, in the meta-GGA r²SCAN or LAK. With that density held, the empty levels are found at four special k-points. A line's energy is its level, plus the cost in total energy of the whole hole in the same functional, plus one constant for each method, which puts crystalline ZnO's highest peak at 537.6 eV, the median of seven published spectra, which span 1.1 eV. Lines are Gaussians, 1 eV wide at half height, and there are no vibrations or excitations of a second electron. Everything is for 528 to 548 eV. The edge is where the cross-section first reaches 0.25 Mb, the mean energy is weighted by it, and a peak is a maximum that stands out by 3% of the highest. An initial-state shift is the depth of r²SCAN's 1s level with no hole, less the mean in the perfect cell. For that, the levels of the half of the atoms that lie furthest from the defect are aligned with the perfect cell's. The O is the hydroxyl's, or at a vacancy the one within 4 Å whose level the vacancy changes most, up or down. It's compared with the O at the same site of the perfect film. A film's spectrum would be the mean over all its O. In, Ga and Zn count as bonded to O within 2.65, 2.35 and 2.5 Å, and to H within 2.45, 2.2 and 2.25, and H to O within 1.3.", "film's_making": "The film is modelled by 8 cubic, periodic and stoichiometric cells of 168 atoms, with no surface and no hydrogen of their own. A learned potential cooled each from a melt, at 3 K/ps from 1,900 to 700 K, at no pressure. r²SCAN relaxed the cells to zero pressure, though a cube keeps a shear stress of about 1 GPa, and aged them: it put a vacancy (neutral, and +2) or a proton at each O, or a hydride beside each metal atom, relaxed, undid that and relaxed again, and kept any form that was over 0.04 eV lower with no O–O or metal–metal bond. A wider search can still find lower ones. A sputtered or ALD film isn't made so, and its structure may differ.", "known_errors": "At three sites in r²SCAN with a whole hole, a 3×3×3 mesh in place of the four k-points changed the cross-section by 1% on average, and moved the edge and peaks by at most 0.1 eV, though a faint peak can come or go. No larger cell was tried, and no second code has repeated a spectrum.", "lab_check": "Six measured peaks of crystalline β-Ga₂O₃, In₂O₃ and Mg(OH)₂ were compared with our nearest ones. On the scale that we had fixed beforehand, from the highest peaks of ZnO and MgO, r²SCAN's with a whole hole were 1.0 eV off on average, or 30% of the peaks' spacing, which misses our bar of 15%. That matched different peaks of MgO, so after seeing the spectra we set the scale here on ZnO alone. On it the miss is 0.5 eV (15%) with a whole hole in either functional, which is no fresh test. Half a hole does as well on the oxides, but gives no separate first peak in the hydroxide. The heights weren't checked, and we found no measured spectrum of a film like these or of a defect.", "series": "O K edges: oxygen vacancies in amorphous InGaZnO₄ (cooled at 3 K/ps)", "cell": {"name": "cell 1, site 114", "atoms_with_no_defect": "In24 Ga24 Zn24 O96", "side_Å": 12.86, "film's_density_g/cm³": 5.88}, "charge": "0", "metals_about_the_vacant_site_in_the_perfect_film": "InGaZn2", "atoms_within_4_Å_of_the_defect_or_described_below,_by_their_numbers_in_this_cell,_xyz_in_Å": "the vacant site: 0.00 0.00 0.00; In 15: 0.30 -0.14 -1.46; Ga 44: 0.13 -1.18 1.32; Zn 65: 0.93 1.71 0.99; O 101: 1.27 0.02 2.13; O 90: -1.57 -0.46 1.93; Zn 49: -2.63 -0.30 0.33; O 110: 1.41 -2.42 0.29; O 82: -0.75 2.42 1.46; O 79: -0.23 2.74 -1.22; O 143: -2.87 0.74 -1.22; O 141: -1.04 0.68 -3.01; O 109: 3.24 -0.26 -0.57; O 153: 1.67 0.29 -3.02; O 152: 0.13 -2.17 -2.73; Ga 32: -1.90 2.18 -1.98; O 159: -2.78 -2.20 0.21; O 122: -0.24 -2.67 2.44; O 127: 2.70 2.36 1.14; Ga 33: 3.10 -2.07 -0.55; Zn 69: 0.80 -3.48 -1.39; In 23: -2.32 1.69 2.60; Zn 48: -2.64 -0.42 -2.84; Ga 36: 0.95 0.75 3.77", "about_this_form": ["The film doesn't go back once this defect is undone, so its changes include a lasting rearrangement."], "O": "atom 152", "is": "the most changed O within 4 Å", "neighbours_(and_how_many_O_each_metal_has)": "Ga at 1.86 Å (4 O), Zn at 1.98 Å (5 O), Ga at 2.09 Å (6 O), In at 2.39 Å (3 O)", "from_the_defect_Å": 3.49, "in_the_perfect_film": "Ga at 1.83 Å (4 O), Zn at 1.91 Å (5 O), In at 2.14 Å (5 O)", "moved_from_there_Å": 0.7, "initial-state_shift_in_r²SCAN_eV": 0.25, "of_which_the_change_from_the_perfect_film_eV": 0.48, "absorption_in_the_perfect_film": {"cross-section_in_Mb_at_every_0.5_eV_from_528_eV": {"r²SCAN, whole hole": "0.00 0.00 0.00 0.00 0.00 0.00 0.02 0.05 0.15 0.37 0.66 0.98 1.17 1.12 0.96 0.81 0.76 0.76 0.76 0.70 0.71 0.72 0.65 0.53 0.42 0.35 0.31 0.29 0.31 0.37 0.39 0.37 0.39 0.40 0.39 0.41 0.43 0.44 0.44 0.43 0.42", "r²SCAN, half a hole": "0.00 0.00 0.00 0.00 0.01 0.02 0.04 0.09 0.19 0.31 0.51 0.78 1.00 1.07 1.03 0.99 0.99 1.01 0.91 0.88 0.94 0.97 0.86 0.70 0.55 0.45 0.37 0.36 0.43 0.47 0.42 0.42 0.44 0.44 0.46 0.49 0.50 0.50 0.48 0.46 0.43", "LAK, whole hole": "0.00 0.00 0.00 0.00 0.00 0.01 0.02 0.05 0.16 0.38 0.66 1.01 1.18 1.11 0.93 0.77 0.73 0.74 0.73 0.67 0.68 0.68 0.62 0.50 0.40 0.33 0.30 0.28 0.30 0.36 0.38 0.36 0.37 0.39 0.38 0.40 0.42 0.43 0.43 0.42 0.42"}, "peaks_in_eV_(and_Mb)": {"r²SCAN, whole hole": "534.1 (1.17)", "r²SCAN, half a hole": "534.5 (1.07), 538.3 (0.97), 542.4 (0.47), 546.4 (0.50)", "LAK, whole hole": "534.0 (1.18)"}, "edge_eV": {"r²SCAN, whole hole": 532.25, "r²SCAN, half a hole": 532.25, "LAK, whole hole": 532.22}, "mean_energy_eV": {"r²SCAN, whole hole": 538.66, "r²SCAN, half a hole": 538.91, "LAK, whole hole": 538.62}}, "absorption_with_the_defect": {"cross-section_in_Mb_at_every_0.5_eV_from_528_eV": {"r²SCAN, whole hole": "0.00 0.00 0.00 0.00 0.00 0.00 0.02 0.07 0.16 0.26 0.50 0.91 1.12 1.21 1.20 1.10 0.89 0.72 0.66 0.59 0.52 0.58 0.71 0.79 0.71 0.61 0.56 0.51 0.47 0.43 0.39 0.33 0.30 0.28 0.28 0.31 0.34 0.34 0.34 0.36 0.35", "r²SCAN, half a hole": "0.00 0.00 0.00 0.00 0.00 0.02 0.04 0.09 0.15 0.29 0.53 0.72 0.93 1.13 1.23 1.28 1.17 0.99 0.85 0.70 0.66 0.76 0.90 0.91 0.83 0.80 0.76 0.70 0.65 0.57 0.48 0.41 0.37 0.34 0.36 0.39 0.39 0.40 0.41 0.40 0.38", "LAK, whole hole": "0.00 0.00 0.00 0.00 0.00 0.01 0.03 0.09 0.18 0.28 0.54 0.93 1.11 1.15 1.11 1.04 0.87 0.71 0.64 0.56 0.49 0.56 0.68 0.74 0.68 0.59 0.55 0.49 0.46 0.44 0.38 0.33 0.29 0.28 0.28 0.31 0.34 0.33 0.33 0.34 0.33"}, "peaks_in_eV_(and_Mb)": {"r²SCAN, whole hole": "534.7 (1.22), 539.5 (0.79)", "r²SCAN, half a hole": "535.5 (1.28), 539.3 (0.93)", "LAK, whole hole": "534.4 (1.15), 539.5 (0.74)"}, "edge_eV": {"r²SCAN, whole hole": 532.45, "r²SCAN, half a hole": 532.38, "LAK, whole hole": 532.37}, "mean_energy_eV": {"r²SCAN, whole hole": 538.51, "r²SCAN, half a hole": 538.81, "LAK, whole hole": 538.49}}, "change_from_the_perfect_film_eV": {"edge": {"r²SCAN, whole hole": 0.2, "r²SCAN, half a hole": 0.13, "LAK, whole hole": 0.15}, "mean energy": {"r²SCAN, whole hole": -0.16, "r²SCAN, half a hole": -0.1, "LAK, whole hole": -0.13}}, "run_times": ["r²SCAN ground state, with core levels and field gradients, in VASP, 2 runs (167 to 168 atoms): 471 to 915 s each on 16 vCPUs (Intel Xeon).", "r²SCAN single point with a core hole, and its absorption at that density, in VASP, 2 runs (167 to 168 atoms): 1,982 to 2,016 s each on 16 vCPUs (AMD EPYC).", "r²SCAN single point with half a core hole, and its absorption at that density, in VASP, 2 runs (167 to 168 atoms): 1,474 to 2,373 s each on 16 vCPUs (Intel Xeon).", "LAK single point with a core hole, and its absorption at that density, in VASP, 2 runs (167 to 168 atoms): 2,076 to 2,662 s each on 16 vCPUs (AMD EPYC).", "LAK ground state, with core levels and field gradients, in VASP, 2 runs (167 to 168 atoms): 669 to 889 s each on 16 vCPUs (AMD EPYC, Intel Xeon)."]}